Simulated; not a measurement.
{"formula": "GeNb2O6", "space_group": "C2/c", "property": "large polarons", "method": {"name": "r²SCAN, by Fröhlich's model and Feynman's solution of it, from the band masses, the Born charges and the vibrations at Γ", "program": "dft", "known_error": "In our tests on six simple semiconductors and halides, the electrons' coupling lay within 20% of the value that follows from measurements in five (listed by Devreese, arXiv:cond-mat/0004497) and was half of it in CuCl (whose measured phonon we took from memory), and holes, edges of d or f bands and compounds of Pb, Bi or Po weren't tested."}, "notes": ["The remaining notes are on the crystal's structure and ground state.", "The gap in r²SCAN is typically 20 to 30% too narrow, by our tests."], "caution": "Some of these results are doubtful; see the notes after them.", "structure": {"cell": {"a": 16.8, "b": 4.887, "c": 5.552, "beta": 90.51}, "sites": [["Ge", "4e", 0, 0.1832, 0.25], ["Nb", "8f", 0.1682, 0.2432, 0.6785], ["O", "8f", 0.0685, 0.0801, 0.6006], ["O", "8f", 0.142, 0.4567, 0.9356], ["O", "8f", 0.2183, 0.0633, 0.3496]], "relaxed_in": "r²SCAN", "starting_structure": "a calculated one from the Open Quantum Materials Database"}, "values": {"electron_frohlich_coupling": null, "electron_polaron_binding_meV": null, "electron_polaron_mass_m_e": null, "hole_frohlich_coupling": null, "hole_polaron_binding_meV": null, "hole_polaron_mass_m_e": null, "mean_longitudinal_polar_phonon_meV": null}, "ground_state": {"method": "r²SCAN", "program": "dft", "energy_above_hull_meV_per_atom": 23, "magnetic_order": "none"}, "notes_on_the_results": {"notes": ["A vibration at Γ is imaginary, at 116i cm⁻¹, so the crystal would distort. That vibration's kinetic energy is 58% Ge and 41% O. The model can't be solved with that vibration. ε∞, which doesn't depend on the vibrations, is 5.99.", "The remaining notes are on the crystal's structure and ground state.", "Another structure of this formula, one built by analogy with a form of SnNb₂O₆, in space group Cc, lies 6 meV per atom below the crystal."]}, "run_times": {"this_property": ["r²SCAN DFPT Γ-point phonons, permittivity and Born charges with their ground state (18 atoms, 72 k-points, further k-points of its own for the field's response): 50 s on 16 vCPUs (Intel Xeon).", "r²SCAN single point with band energies, 2 runs (18 atoms, 36 k-points): 7 s (bands at 105 k-points) and 23 s (bands at 393 k-points) on 16 vCPUs.", "r²SCAN single point with band energies, 4 runs (18 atoms, 36 k-points): from 10 s (bands at 1 k-point) to 14 s (bands at 16 k-points) on 4 vCPUs (Intel Xeon), summing to 50 s.", "Together these used 25 vCPU-minutes."]}}